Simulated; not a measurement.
{"formula": "Ba6PSe2Cl3", "space_group": "C2/m", "property": "plasma frequency and Fermi velocity", "method": {"name": "r²SCAN+rVV10", "program": "The DFT code and BoltzTraP2 26.3.1", "known_error": "In our tests on 28 metals, its plasma frequencies missed the measured ones by 13% in the median and were mostly too high, most of all in the magnets Fe and FeSn, at 1.7 and 2.6 times the measured."}, "notes": ["BoltzTraP2 interpolated the bands from 424 irreducible k-points. The sums over the Fermi surface are at 300 K, without spin–orbit coupling. The plasma frequency is Drude's, unscreened. All electrons are taken to have one mean free path λ, which isn't calculated. Correlations that make electrons heavier are left out."], "structure": {"cell": {"a": 7.983, "b": 13.849, "c": 7.785, "beta": 109.96}, "sites": [["Ba", "4i", 0.2444, 0, 0.7597], ["Ba", "8j", 0.2421, 0.1622, 0.2398], ["P", "2a", 0, 0, 0], ["Se", "4g", 0, 0.3335, 0], ["Cl", "2d", 0, 0.5, 0.5], ["Cl", "4h", 0, 0.1682, 0.5]], "relaxed_in": "r²SCAN+rVV10", "starting_structure": "a calculated one from the Alexandria database"}, "values": {"plasma_frequency_eV": 3.25, "rms_fermi_velocity_1e5_m_per_s": 6.43, "resistivity_times_mean_free_path_1e-16_ohm_m2": 30.6, "lowest_plasma_frequency_eV": 3.15, "highest_plasma_frequency_eV": 3.35, "resistivity_times_mean_free_path_along_best_axis_1e-16_ohm_m2": 29.1, "resistivity_times_mean_free_path_along_worst_axis_1e-16_ohm_m2": 32.2}, "ground_state": {"method": "r²SCAN+rVV10", "program": "dft", "energy_above_hull_meV_per_atom": 5, "magnetic_order": "none"}, "notes_on_the_results": {"notes": ["The plasma frequency is 3.35 eV along b, 3.25 at 6° from a and 3.15 at 6° from the normal to the ab plane, with a root mean square of 3.25. On their own k-mesh, these sums have 0.33 states per eV and atom at the Fermi level.", "The resistivity times λ is 29.1 × 10⁻¹⁶ Ω m² along b, 30.6 at 9° from a and 32.2 at 9° from the normal to the ab plane, with a harmonic mean of 30.6."]}, "run_times": {"this_property": ["r²SCAN+rVV10 single point with band energies, 5 runs (12 atoms, 5×5×5 k-mesh): from 17 s (bands at 64 k-points) to 59 s (bands at 320 k-points) on 16 vCPUs, summing to 3.2 min.", "BoltzTraP2, band interpolation and Boltzmann transport, 3 runs (12 atoms, 5 bands): from 4 s (64 irreducible k-points) to 5 s (424 irreducible k-points) on 4 vCPUs (AMD EPYC), summing to 13 s.", "Together these used 52 vCPU-minutes."]}}